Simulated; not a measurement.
{"material": "amorphous SiO₂/largely crystalline HfO₂ with an oxide layer of 50% Ge and 50% Rb, at 3.6×10¹⁴ cations/cm²", "family": "thinner and thicker dipole layers between amorphous silica and largely crystalline hafnia", "design": {"dopant": "Rb", "codopant": "Ge", "share": 50, "cations": 4}, "added_cations_1e14_per_cm2": {"Ge": 1.81, "Rb": 1.81}, "method": "Learned potentials made this structure. NEP89 quenched the two films, and PET-MAD relaxed them, and then, with every mass set to 25 u, melted the middle of the stack at 5000 K, held it at 3200 K for 4.5 ps, cooled it to 1400 K in 9 ps and then to 100 K, and relaxed it. r²SCAN at 500 eV (PAW, Γ point, dipole correction) then relaxed it for up to 12 steps, towards 0.12 eV/Å. Atoms tagged 0 stayed where the potentials put them, and those tagged 2 moved as one body. The undoped stacks' and crystalline oxides' values were calculated beforehand in the DFT code, with the same PAW files. A threshold shift is the vacuum step of a blank, which is the same stack with a layer of HfO₂, less this stack's. The blank's layer has as many cations as this one. What HSE06 adds to the blank is taken from a blank with eight. No cell was tested for whether bonds still join the silica to the hafnia.", "check_against_measurements": "At this dose the method failed its check. With La, Al and Y, mean shifts from the blank were 0.165 V off, where predicting no shift gives 0.166, though the three came out in the measured order. From the stack with no layer, which wasn't the check's zero, they were 0.05 V off. The measured values were interpolated or scaled from other doses, and the other elements and quantities are unchecked at this one. No measured shift was compared for Ge. No measured shift was compared for Rb.", "limits": "There is no silicon channel, gate metal or fixed charge, and the layer was put at the interface by hand. The potentials have no explicit long-range electrostatics. PET-MAD's energies favour large dipoles more than r²SCAN's do, so it probably exaggerates differences between layers. The slab's free faces can set its gap. The melt's height is fixed by an assumed volume for each oxide, which the added thickness mostly repeats.", "note": "This is one small glass. Its step scatters from glass to glass by 0.6 to 1.2 V, depending on the layer, so only the mean of many is a prediction. A state's shares are as the DFT code divides it among the atoms, and another division would give other shares.", "zero_of_the_shifts": "The blank only adds HfO₂ to HfO₂, which should shift nothing, yet its vacuum step lies 0.21 ± 0.05 V from that of the stack with no layer, for an unknown cause. So the zero of these shifts is unsure by about that much, and those from the blank were mostly more negative than the measured ones.", "threshold_shift_of_all_cells_V": {"mean": -0.811, "standard_error": 0.086, "cells": 125, "mean_from_the_stack_with_no_layer": -0.596}, "r2SCAN": {"vacuum_step_hafnia_less_silica_eV": -1.159, "slab_gap_eV": 3.946, "highest_filled_state_shares": {"Si": 0.0, "O": 0.94, "Hf": 0.06, "Rb": 0.0, "Ge": 0.0}, "lowest_empty_state_shares": {"Si": 0.0, "O": 0.41, "Hf": 0.59, "Rb": 0.0, "Ge": 0.0}, "threshold_shift_V": 0.227, "largest_force_left_eV_per_angstrom": 0.108, "dopants": {"Ge": {"effective_coordination_number": 3.98, "oxygen_bond_angstrom": 1.743, "share_of_its_oxygens_on_Si": 0.62, "share_of_its_oxygens_on_Hf": 0.38}, "Rb": {"effective_coordination_number": 7.54, "oxygen_bond_angstrom": 2.996, "share_of_its_oxygens_on_Si": 0.31, "share_of_its_oxygens_on_Hf": 0.69}}, "Si_O_Si_bridges": 45, "oxygens_on_one_Si": 6, "O_O_bonds": 0}, "structure_from_the_learned_potentials": {"cell_angstrom": [10.5, 10.5, 28.0], "elements": "Si O Si O O Si Si O Si O O O O Si O Si O O O O Si O Si O O Si Si Si O O O O Si O O Si O O O Si O O O Si O Si O O O O O O O Si Si O O O O O O O Si Si Si O Si O O Si O O O Hf O O O Hf Hf O Hf O O O O O O O O O O Hf O O O Hf O O O Hf O O O O O Hf O O O Hf O Hf O Hf Hf O Hf O O O O O Hf Hf O Hf Hf O O O Hf O Hf Hf O O Hf O O O Hf O Hf Hf Rb O O O O Ge O Rb Ge", "tags": "000011000110111111111010000111101010110101001101010011001110000000001100122111212212122122211111112122112221221221221211122211112212211221222111111111111", "positions_angstrom": [[4.75, 7.036, 8.728], [2.42, 5.132, 5.982], [0.911, 1.338, 6.246], [9.968, 1.146, 5.478], [7.979, 9.02, 10.995], [7.378, 5.681, 9.379], [4.015, 5.354, 6.359], [6.361, 6.863, 8.938], [9.177, 10.267, 5.91], [10.104, 8.261, 9.698], [5.602, 0.14, 11.878], [8.077, 5.046, 8.08], [0.313, 2.402, 12.668], [4.277, 0.579, 11.081], [6.473, 4.628, 10.237], [0.504, 8.177, 12.668], [2.945, 4.369, 10.528], [9.663, 7.196, 12.604], [4.538, 0.704, 9.482], [2.132, 8.769, 9.424], [1.685, 4.631, 9.53], [4.184, 5.686, 7.968], [2.907, 8.395, 10.79], [8.884, 2.545, 8.192], [4.571, 6.675, 5.571], [6.017, 2.934, 6.334], [1.333, 4.062, 6.575], [7.595, 1.873, 11.324], [1.854, 7.678, 11.829], [7.313, 5.572, 12.569], [3.29, 9.838, 11.406], [9.097, 10.41, 7.55], [10.161, 3.406, 11.594], [2.568, 8.235, 5.59], [3.795, 2.045, 11.584], [8.727, 3.839, 7.219], [10.462, 9.532, 11.948], [6.98, 1.35, 9.905], [7.56, 3.459, 6.13], [8.816, 5.98, 11.972], [10.188, 4.301, 6.582], [6.689, 2.912, 12.196], [1.618, 2.688, 5.74], [0.97, 7.788, 8.943], [1.332, 6.216, 9.252], [9.535, 9.478, 10.609], [4.386, 8.223, 7.667], [8.867, 2.755, 10.928], [6.209, 0.022, 7.586], [9.697, 0.45, 9.905], [0.701, 8.116, 7.408], [10.209, 9.089, 5.39], [0.488, 3.88, 10.302], [3.501, 3.628, 11.875], [6.171, 10.5, 5.956], [0.667, 1.459, 7.846], [8.576, 6.136, 10.381], [4.791, 4.547, 12.311], [4.12, 7.424, 10.218], [5.818, 1.536, 5.495], [7.659, 10.104, 5.38], [1.819, 3.884, 8.097], [4.148, 8.184, 6.044], [5.887, 1.155, 8.696], [1.2, 8.951, 6.104], [4.926, 4.071, 5.942], [9.696, 1.158, 8.436], [5.078, 9.391, 5.455], [9.73, 4.725, 12.423], [6.328, 4.459, 11.846], [1.77, 10.483, 6.116], [5.759, 2.565, 7.905], [4.328, 7.95, 18.017], [4.383, 2.598, 22.195], [0.383, 9.601, 20.607], [4.881, 4.514, 18.295], [9.259, 2.29, 16.68], [5.405, 9.526, 18.466], [7.049, 7.848, 21.093], [1.92, 7.464, 18.977], [4.386, 6.096, 22.194], [3.24, 0.848, 22.617], [6.954, 0.802, 18.915], [5.682, 7.846, 22.565], [0.863, 8.366, 14.205], [0.385, 6.1, 20.607], [5.633, 9.6, 20.609], [6.61, 8.836, 13.713], [0.43, 4.347, 22.562], [8.159, 2.598, 20.804], [8.161, 6.098, 20.802], [1.69, 3.991, 17.019], [4.474, 10.292, 15.543], [6.599, 9.344, 16.845], [2.062, 4.724, 18.966], [3.618, 6.182, 18.714], [4.41, 0.958, 18.1], [3.594, 7.806, 15.055], [8.489, 4.348, 22.615], [0.233, 6.429, 18.514], [5.63, 2.599, 20.608], [3.241, 7.849, 22.616], [1.51, 2.063, 17.598], [9.469, 7.865, 18.549], [0.38, 2.597, 20.604], [9.635, 2.597, 22.192], [3.239, 4.348, 22.62], [6.934, 8.296, 19.06], [5.681, 4.347, 22.564], [9.637, 9.597, 22.195], [6.062, 3.058, 16.485], [9.634, 6.097, 22.192], [0.433, 0.849, 22.564], [4.869, 4.661, 16.256], [1.798, 4.348, 21.091], [2.911, 9.599, 20.805], [0.087, 0.754, 16.685], [5.633, 6.097, 20.607], [0.744, 6.586, 16.602], [5.836, 6.329, 15.715], [10.212, 4.429, 18.079], [8.491, 0.85, 22.619], [4.385, 9.598, 22.194], [7.048, 0.848, 21.094], [2.599, 3.68, 13.207], [8.462, 9.504, 18.208], [5.46, 8.368, 15.368], [9.728, 0.671, 18.611], [2.908, 2.599, 20.806], [2.912, 6.097, 20.805], [5.808, 2.578, 18.388], [5.681, 0.85, 22.566], [1.798, 0.847, 21.09], [1.864, 8.08, 15.859], [3.138, 5.623, 16.814], [8.16, 9.598, 20.811], [1.8, 7.848, 21.091], [1.819, 9.925, 16.72], [8.491, 7.845, 22.619], [0.432, 7.849, 22.563], [7.047, 4.348, 21.091], [7.468, 3.702, 18.836], [3.208, 1.0, 16.388], [9.246, 2.752, 18.601], [7.227, 1.096, 15.082], [9.31, 9.785, 16.422], [8.027, 0.719, 12.405], [3.388, 3.101, 16.076], [0.738, 3.972, 15.227], [7.034, 9.735, 12.302], [1.506, 1.316, 14.957], [8.762, 5.344, 15.503], [1.316, 2.817, 14.063]]}, "structure_after_r2SCAN": {"cell_angstrom": [10.5, 10.5, 28.0], "elements": "Si O Si O O Si Si O Si O O O O Si O Si O O O O Si O Si O O Si Si Si O O O O Si O O Si O O O Si O O O Si O Si O O O O O O O Si Si O O O O O O O Si Si Si O Si O O Si O O O Hf O O O Hf Hf O Hf O O O O O O O O O O Hf O O O Hf O O O Hf O O O O O Hf O O O Hf O Hf O Hf Hf O Hf O O O O O Hf Hf O Hf Hf O O O Hf O Hf Hf O O Hf O O O Hf O Hf Hf Rb O O O O Ge O Rb Ge", "tags": "000011000110111111111010000111101010110101001101010011001110000000001100122111212212122122211111112122112221221221221211122211112212211221222111111111111", "positions_angstrom": [[4.75, 7.036, 8.728], [2.42, 5.132, 5.982], [0.911, 1.338, 6.246], [9.968, 1.146, 5.478], [8.003, 9.049, 10.945], [7.409, 5.711, 9.375], [4.015, 5.354, 6.359], [6.361, 6.863, 8.938], [9.177, 10.267, 5.91], [10.112, 8.265, 9.686], [5.636, 0.153, 11.862], [8.077, 5.046, 8.08], [0.27, 2.493, 12.768], [4.308, 0.607, 11.086], [6.538, 4.638, 10.231], [0.563, 8.249, 12.651], [3.146, 4.42, 10.348], [9.725, 7.255, 12.624], [4.546, 0.708, 9.479], [2.131, 8.788, 9.405], [1.773, 4.659, 9.512], [4.184, 5.686, 7.968], [2.921, 8.435, 10.767], [8.884, 2.545, 8.192], [4.571, 6.675, 5.571], [6.017, 2.934, 6.334], [1.333, 4.062, 6.575], [7.683, 1.945, 11.254], [1.87, 7.698, 11.788], [7.355, 5.65, 12.556], [3.303, 9.876, 11.394], [9.097, 10.41, 7.55], [10.218, 3.465, 11.606], [2.568, 8.235, 5.59], [3.868, 2.098, 11.569], [8.727, 3.839, 7.219], [10.494, 9.575, 11.907], [6.999, 1.397, 9.881], [7.56, 3.459, 6.13], [8.856, 6.063, 11.963], [10.188, 4.301, 6.582], [6.82, 2.971, 12.188], [1.618, 2.688, 5.74], [0.97, 7.788, 8.943], [1.356, 6.224, 9.236], [9.554, 9.491, 10.585], [4.386, 8.223, 7.667], [8.967, 2.814, 10.851], [6.209, 0.022, 7.586], [9.711, 0.464, 9.895], [0.701, 8.116, 7.408], [10.209, 9.089, 5.39], [0.665, 3.906, 10.397], [3.598, 3.704, 11.741], [6.171, 10.5, 5.956], [0.667, 1.459, 7.846], [8.601, 6.198, 10.369], [4.877, 4.572, 12.288], [4.127, 7.45, 10.204], [5.818, 1.536, 5.495], [7.659, 10.104, 5.38], [1.819, 3.884, 8.097], [4.148, 8.184, 6.044], [5.887, 1.155, 8.696], [1.2, 8.951, 6.104], [4.926, 4.071, 5.942], [9.696, 1.158, 8.436], [5.078, 9.391, 5.455], [9.751, 4.792, 12.391], [6.415, 4.504, 11.839], [1.77, 10.483, 6.116], [5.759, 2.565, 7.905], [4.884, 8.336, 17.648], [4.929, 2.993, 21.968], [0.928, 9.997, 20.379], [5.334, 4.834, 18.079], [9.699, 2.627, 16.523], [5.897, 9.952, 18.258], [7.594, 8.243, 20.865], [2.448, 7.84, 18.715], [4.931, 6.492, 21.966], [3.785, 1.244, 22.389], [7.458, 1.183, 18.698], [6.228, 8.242, 22.337], [1.025, 8.547, 14.14], [0.93, 6.495, 20.379], [6.179, 9.996, 20.381], [6.858, 8.973, 13.708], [0.976, 4.743, 22.334], [8.704, 2.993, 20.576], [8.707, 6.494, 20.574], [2.124, 4.382, 16.817], [4.866, 10.615, 15.467], [7.078, 9.745, 16.677], [2.563, 5.119, 18.751], [4.121, 6.565, 18.45], [4.872, 1.36, 17.946], [3.879, 8.149, 14.856], [9.035, 4.744, 22.387], [0.722, 6.775, 18.332], [6.176, 2.994, 20.38], [3.787, 8.244, 22.388], [1.966, 2.448, 17.437], [9.985, 8.228, 18.327], [0.925, 2.992, 20.376], [10.18, 2.992, 21.964], [3.784, 4.744, 22.392], [7.424, 8.663, 18.849], [6.226, 4.742, 22.337], [10.183, 9.992, 21.967], [6.536, 3.385, 16.262], [10.18, 6.492, 21.964], [0.978, 1.244, 22.336], [5.286, 4.933, 16.024], [2.344, 4.744, 20.863], [3.457, 9.994, 20.577], [0.543, 1.079, 16.551], [6.179, 6.493, 20.38], [1.238, 6.796, 16.424], [6.216, 6.616, 15.556], [10.681, 4.789, 17.945], [9.037, 1.245, 22.392], [4.931, 9.994, 21.966], [7.594, 1.244, 20.866], [2.54, 3.908, 12.91], [8.931, 9.849, 18.01], [5.733, 8.627, 15.38], [10.204, 1.008, 18.45], [3.454, 2.994, 20.578], [3.458, 6.492, 20.577], [6.308, 2.96, 18.181], [6.227, 1.245, 22.338], [2.343, 1.243, 20.862], [2.193, 8.419, 15.707], [3.614, 5.961, 16.601], [8.706, 9.994, 20.583], [2.345, 8.243, 20.863], [2.252, 10.27, 16.59], [9.036, 8.241, 22.391], [0.978, 8.245, 22.335], [7.593, 4.743, 20.863], [7.962, 4.091, 18.621], [3.629, 1.362, 16.261], [9.734, 3.1, 18.426], [7.708, 1.35, 14.938], [9.79, 10.12, 16.23], [8.122, 0.777, 12.293], [3.786, 3.44, 15.82], [1.04, 4.268, 15.112], [7.112, 9.82, 12.253], [1.872, 1.596, 14.83], [9.068, 5.56, 15.495], [1.454, 3.046, 13.962]]}, "run_times": ["melt and quench of 2 cells with the learned potential PET-MAD, 64 runs (153 atoms): 1,929 to 5,661 s each on 4 vCPUs (AMD EPYC, Intel Xeon).", "r²SCAN relaxation, 128 runs (153 atoms): 96 to 841 s each on 16 vCPUs (AMD EPYC, Intel Xeon).", "HSE06 single point, 4 runs (153 atoms): 446 to 728 s each on 16 vCPUs (AMD EPYC, Intel Xeon)."]}